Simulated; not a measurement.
{"material": "perovskite BaZrO₃, as a (001) film at 0% biaxial strain", "wanted": "its permittivity, soft modes and gap, as a capacitor's dielectric", "series": ["perovskite BaMO₃, as a (001) film at 0% biaxial strain: M changes", "perovskite AZrO₃, as a (001) film at 0% biaxial strain: A changes", "perovskite BaZrO₃, as a (001) film under biaxial strain: the strain changes", "perovskite BaZrO₃, as a (hkl) film at 0% biaxial strain: the film's plane changes"], "method": "Plane-wave PAW DFT in VASP 6.6.1 (a patched build, r10 and r13), at 0 K and without spin, in a neutral periodic cell, Ba₄Zr₄O₁₂. It has a cutoff of 600 eV, mostly the GW potentials, a correction for Pulay stress, and 16 k-points, moved a quarter of a step off Γ. The learned potential PET-MAD searched for distortions from 34 shaken starts, in 2 orientations, and PBEsol relaxed its lowest 3 minima and went on from the lowest. Each functional relaxed the atoms and the lattice itself, and went on downhill wherever a vibration at Γ was unstable, alone or with a strain, whose stiffness was taken from the learned potential. So only distortions with this cell's period were tried. The film is a bulk cell with no surfaces, which can stretch and shear out of its plane. Its strain is counted from the stress-free cell's lattice in the same functional, made cubic at its own volume, and is positive in tension. Force constants are by central differences: along all 57 directions in PBEsol, and along the soft and polar ones (14 in r²SCAN+rVV10 and 15 in the LDA) in the others, with PBEsol's between the rest. Optical permittivities and Born charges are by perturbation theory, which VASP doesn't have for meta-GGAs. So each permittivity that is labelled r²SCAN+rVV10 has that functional's structure and forces, but PBEsol's optical part and Born charges on that structure. For fields of 1 MV/cm, the atoms are relaxed at fixed strain under the field's forces on their zero-field Born charges, with the symmetry that the field leaves. Gaps are on a finer mesh through Γ. A hybrid's is for the r²SCAN+rVV10 structure, as PBEsol's gap there plus the hybrid's change from it on a coarse mesh. The dielectric-dependent hybrid is PBE0 with its share of exact exchange set to 1 over PBEsol's mean optical permittivity there. In the LDA the force constants and the relaxations in a field have a real-space grid twice as fine as the structure's, since the force on Zr is sensitive to it.", "definitions": "Permittivities are relative and at fixed strain, for one domain with classical ions at 0 K, and have no part from moving walls, hopping defects or carriers. a, b and c are the conventional axes of the ideal perovskite structure, as this cell deforms them. Where it shears them, values along a, b and c are along the three perpendicular directions that lie nearest to them. A mean is a third of the trace. A numerical range is for every force constant being 0.1 eV/Å² stiffer or softer, and a permittivity is given as over a value where a direction that carries a dipole is too flat to resolve. The permittivity between two fields is the change in electric displacement over the change in field, each applied to the relaxed cell. An axis's soft mode is the lowest transverse vibration that gives at least a tenth of the ions' permittivity along it, or else the one that gives most. Where several give about a tenth, a slight change in the forces can change which that is. Even with no strain, a film's plane can split equal vibrations, and so their share. Vibrations within 5 per cm of each other count as one. A negative frequency is an imaginary one. A polar distortion is one that allows a polarisation which the ions on their ideal sites wouldn't, and may be only a dopant's off-centring. Shifts are from the nearest ideal sites, less the anions' mean shift. Their polarisation has no part from the electrons, and includes that of the atoms that move around a dopant or vacancy, which isn't ferroelectricity. Space groups hold within 0.012 Å, and coordinations are Hoppe's effective ones. A cell's framework is the bonds of the cations on Zr's sites, up to 1.3 times each one's mean length. The cell counts as its phase while it keeps most of the ideal framework's bonds, gains few others, and keeps roughly its shape, so it may be tilted, distorted, or rebuilt around a dopant.", "known_errors": ["Against measurements, where the first method is judged by marks that were set beforehand. In these checks alone, a cell with any polar distortion counts as having a 1/ε of 0, since none of the measured crystals is ferroelectric.", "1/ε of zirconates, hafnates, scandates and like perovskites at room temperature, in r²SCAN+rVV10, PBEsol and the LDA: 22 values are off by a mean 10%, 13% and 11%, or with signs −2.5%, −8% and −2.3% (mark 20%). That passes.", "1/ε between undoped oxides or their axes, in r²SCAN+rVV10, PBEsol and the LDA: 20 changes are off by 23%, 24% and 26% of their mean size (mark 50%); the sign is right in 20, 20 and 20 of 20 (mark 80%). That passes. Scored again afterwards, with each polar cell's own permittivity: 20 changes are off by 24%, 26% and 26% of their mean size; the sign is right in 20, 19 and 20 of 20.", "Anatase's soft mode under strain, with no measurement on strained rutile, in r²SCAN+rVV10, PBEsol and the LDA: 3 changes are off by 113%, 121% and 62% of their mean size (mark 50%); the sign is right in 3, 3 and 3 of 3 (mark 100%). That misses.", "The permittivity in a field has no check against measurements for such oxides.", "Undoped oxides' soft modes at room temperature, in r²SCAN+rVV10, PBEsol and the LDA: 11 values are off by a mean 17%, 27% and 15%, or with signs −14%, −27% and −9% (mark 15%). That misses.", "Lattice constants from rutile to RuO₂, IrO₂ and SnO₂, in r²SCAN+rVV10, PBEsol and the LDA: 6 changes are off by 10%, 17% and 16% of their mean size (mark 20%); the sign is right in 6, 6 and 6 of 6 (mark 100%). That passes.", "Undoped oxides' lattice constants at room temperature, in r²SCAN+rVV10, PBEsol and the LDA: 12 values are off by a mean 0.2%, 0.3% and 1.2%, or with signs −0.2%, −0.3% and −1.2% (mark 0.5%). That passes.", "Undoped oxides' optical permittivity, which for the first method is PBEsol's on its structure, in r²SCAN+rVV10, PBEsol and the LDA: 7 values are off by a mean 15%, 16% and 15%, or with signs 15%, 16% and 15% (mark 10%). That misses.", "Undoped oxides' gaps, mostly optical ones, in HSE06, the dielectric-dependent hybrid, r²SCAN+rVV10, PBEsol and the LDA: 18 values are off by a mean 8%, 6%, 29%, 42% and 40%, or with signs −2.6%, 3.0%, −29%, −42% and −40% (mark 10%); 11 changes are off by 38%, 20%, 38%, 48% and 43% of their mean size (mark 50%); the sign is right in 10, 11, 10, 9 and 10 of 11 (mark 80%). That passes.", "A ferroelectric cell's permittivity is that of one frozen domain. So a dopant or strain that makes it more polar can lower it here, and yet raise it at room temperature, by bringing the Curie point nearer. No such permittivity has a check against measurements.", "A finer k-mesh moved a soft mode's force constant by up to 0.1 eV/Å² in rutile, anatase and SrTiO₃, which is about 3% of a permittivity of 100, and 30% of one of 1,000. Equivalent axes can differ by as much. Four cases were repeated whole on finer meshes, which moved their gaps by under 1%.", "In the first 63 repeats in Quantum ESPRESSO, with other potentials, PBEsol's 1/ε differed by a median 3%. Soft crystals differed more: KTaO₃'s permittivity was about 330 here and 2,500 there, and BaO's 109 and 75.", "The learned potential slightly favours polar forms. Of the first 135 cells that were searched again from another seed, two ended lower, by 1 and 4 meV per formula unit. "], "doubts": ["Some of these results are doubtful; see the notes after them."], "static_permittivity_normal_to_the_film": {"r²SCAN+rVV10": 48.3, "PBEsol": 52.5, "LDA": 46.6}, "static_permittivity_along_a_b_c": {"r²SCAN+rVV10": [49.2, 49.2, 48.3], "PBEsol": [58.7, 59.3, 52.5], "LDA": [52.0, 52.9, 46.6]}, "mean_static_permittivity": {"r²SCAN+rVV10": 48.9, "PBEsol": 56.8, "LDA": 50.5}, "principal_static_permittivities": {"r²SCAN+rVV10": [48.3, 49.2, 49.2], "PBEsol": [51.5, 59.3, 59.8], "LDA": [45.6, 52.9, 53.1]}, "optical_permittivity_along_a_b_c": {"PBEsol on the r²SCAN+rVV10 structure": [4.93, 4.93, 4.94], "PBEsol": [4.93, 4.93, 4.97], "LDA": [4.92, 4.91, 4.96]}, "normal to the film": {"static_permittivity's_numerical_range": {"r²SCAN+rVV10": [46.7, 50.0], "PBEsol": [50.7, 54.6], "LDA": [45.2, 48.2]}, "permittivity_between_fields_of_±1_MV_per_cm": {"r²SCAN+rVV10": 48.2, "PBEsol": 54.3, "LDA": 47.4}, "polarisation_gained_in_each_field_uC_per_cm2": {"r²SCAN+rVV10": [4.18, 4.18], "PBEsol": [4.72, 4.72], "LDA": [4.11, 4.11]}, "energy_stored_in_each_field_J_per_cm3": {"r²SCAN+rVV10": [2.07, 2.07], "PBEsol": [2.39, 2.39], "LDA": [2.06, 2.06]}}, "soft_mode_along_a_b_c_per_cm": {"r²SCAN+rVV10": [112, 112, 114], "PBEsol": [101, 102, 101], "LDA": [108, 109, 108]}, "its_share_of_the_ions'_permittivity": {"r²SCAN+rVV10": [0.53, 0.53, 0.51], "PBEsol": [0.51, 0.59, 0.11], "LDA": [0.51, 0.58, 0.11]}, "the_cell's_lowest_and_highest_optical_vibration_per_cm": {"PBEsol": [16, 787]}, "gap_eV": {"r²SCAN+rVV10": 3.74, "PBEsol": 3.25, "LDA": 3.28, "HSE06": 4.75, "dielectric-dependent hybrid": 5.07}, "dielectric-dependent_hybrid's_share_of_exact_exchange": 0.203, "space_group": {"r²SCAN+rVV10": "I4/mcm", "PBEsol": "C2/m", "LDA": "C2/m"}, "a_b_c_A": {"r²SCAN+rVV10": [4.194, 4.194, 4.196], "PBEsol": [4.178, 4.178, 4.186], "LDA": [4.146, 4.146, 4.156]}, "angles_deg": {"r²SCAN+rVV10": [90.0, 90.0, 90.0], "PBEsol": [90.0, 89.9, 90.0], "LDA": [90.0, 89.9, 90.0]}, "volume_per_formula_unit_A3": {"r²SCAN+rVV10": 73.81, "PBEsol": 73.06, "LDA": 71.44}, "mean_polar_shift_of_Zr_along_a_b_c_A": {"r²SCAN+rVV10": [0.0, 0.0, 0.0], "PBEsol": [0.0, 0.0, 0.0], "LDA": [0.0, 0.0, 0.0]}, "mean_angle_at_the_anions_that_join_octahedra_deg": {"r²SCAN+rVV10": 176.8, "PBEsol": 172.2, "LDA": 171.0}, "as_a_film": {"normal_along_a_b_c": [0.0, 0.0, 1.0], "mean_stress_in_the_plane_GPa": {"r²SCAN+rVV10": 0.1, "PBEsol": 0.4, "LDA": 0.5}, "energy_over_the_stress-free_cell_meV_per_formula_unit": {"r²SCAN+rVV10": 0.0, "PBEsol": 0.3, "LDA": 0.7}}, "what_explains_them_in_r²SCAN+rVV10": {"by_element": {"Ba": {"mean_bond_A": 2.961, "shortest_bond_A": 2.904, "coordination": 11.9, "largest_shift_A": 0.0, "mean_PBEsol_born_charge_along_a_b_c_e": [2.74, 2.74, 2.76]}, "Zr": {"mean_bond_A": 2.099, "shortest_bond_A": 2.098, "coordination": 6.0, "largest_shift_A": 0.0, "mean_PBEsol_born_charge_along_a_b_c_e": [6.1, 6.1, 6.11]}, "O": {"largest_shift_A": 0.09, "mean_PBEsol_born_charge_along_a_b_c_e": [-2.95, -2.95, -2.96]}}, "framework's_bonds": {"ideal": 24, "lost": 0, "new": 0}, "valence_edge": {"over_the_mean_potential_at_the_oxygen_cores_eV": 121.68, "elements'_shares": {"O": 0.99}}, "conduction_edge": {"over_the_mean_potential_at_the_oxygen_cores_eV": 125.42, "elements'_shares": {"Zr": 0.89, "Ba": 0.07}}}, "changes": {"from": "perovskite BaZrO₃, stress-free", "1000 over the mean static permittivity": {"r²SCAN+rVV10": -0.1, "PBEsol": -0.4, "LDA": -0.7, "methods_agree_on_the_sign": "too close to tell"}, "the gap, in eV": {"r²SCAN+rVV10": 0.0, "PBEsol": 0.0, "LDA": 0.0, "HSE06": 0.0, "dielectric-dependent hybrid": 0.0, "methods_agree_on_the_sign": "too close to tell"}}, "r²SCAN+rVV10_structure": {"cell_A": [[4.194, 0.0, 4.196], [-4.194, 0.0, 4.196], [0.0, -8.388, 0.0]], "fractional_positions": {"Ba": "0.0000 0.0000 0.5000; 0.0000 0.0000 0.0000; 0.5000 0.5000 0.5000; 0.5000 0.5000 0.0000", "Zr": "0.0000 0.5000 0.7500; 0.0000 0.5000 0.2500; 0.5000 0.0000 0.7500; 0.5000 0.0000 0.2500", "O": "0.9893 0.5107 0.5000; 0.0107 0.4893 0.0000; 0.2500 0.2500 0.7394; 0.5107 0.9893 0.5000; 0.2500 0.2500 0.2606; 0.4893 0.0107 0.0000; 0.2500 0.7500 0.7500; 0.2500 0.7500 0.2500; 0.7500 0.2500 0.7500; 0.7500 0.7500 0.7606; 0.7500 0.2500 0.2500; 0.7500 0.7500 0.2394"}}, "notes_on_the_results": {"doubts": ["In r²SCAN+rVV10, PBEsol and the LDA a vibration is so flat that the space group, and the directions of any tilts or polarisation, aren't settled."]}, "run_times": ["a search with the learned potential PET-MAD, 2 runs (20 atoms): 70 to 91 s each on 16 vCPUs (AMD EPYC, Intel Xeon).", "PBEsol relaxation in VASP, 8 runs (20 atoms): 161 to 1,376 s each on 16 vCPUs (AMD EPYC, Intel Xeon).", "PBEsol forces on displaced atoms in VASP, 3 runs (20 atoms): 793 to 1,087 s each on 16 vCPUs (AMD EPYC, Intel Xeon).", "r²SCAN+rVV10 relaxation in VASP, 4 runs (20 atoms): 771 to 1,271 s each on 16 vCPUs (AMD EPYC, Intel Xeon).", "PBEsol permittivity and Born charges by perturbation theory in VASP, 3 runs (20 atoms): 690 to 911 s each on 16 vCPUs (AMD EPYC).", "r²SCAN+rVV10 forces on displaced atoms in VASP, 4 runs (20 atoms): 717 to 1,099 s each on 16 vCPUs (AMD EPYC).", "r²SCAN+rVV10 relaxation under constant forces in VASP (20 atoms): 996 s on 16 vCPUs (AMD EPYC).", "r²SCAN+rVV10 levels on a fine mesh in VASP (20 atoms): 377 s on 16 vCPUs (AMD EPYC).", "PBEsol relaxation under constant forces in VASP (20 atoms): 333 s on 16 vCPUs (AMD EPYC).", "PBEsol levels on a fine mesh in VASP, 3 runs (20 atoms): 147 to 186 s each on 16 vCPUs (AMD EPYC, Intel Xeon).", "LDA relaxation in VASP, 2 runs (20 atoms): 296 to 405 s each on 16 vCPUs (AMD EPYC).", "LDA forces on displaced atoms in VASP, 4 runs (20 atoms): 259 to 1,356 s each on 16 vCPUs (AMD EPYC).", "LDA permittivity and Born charges by perturbation theory in VASP (20 atoms): 708 s on 16 vCPUs (AMD EPYC).", "LDA relaxation under constant forces in VASP (20 atoms): 956 s on 16 vCPUs (Intel Xeon).", "LDA levels on a fine mesh in VASP (20 atoms): 344 s on 16 vCPUs (AMD EPYC).", "HSE06 single point in VASP, 2 runs (20 atoms): 317 to 469 s each on 32 vCPUs (AMD EPYC).", "dielectric-dependent hybrid single point in VASP (20 atoms): 382 s on 32 vCPUs (Intel Xeon)."]}